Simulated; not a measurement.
{"formula": "Bi3FeMo2O12", "space_group": "C2/c", "property": "electronic permittivity and Born charges", "method": {"name": "HSE06 perturbation theory, with the ions held, on the structure from r²SCAN+U (U = 2.5 eV on Fe and 2.7 eV on Mo), in its magnetic order and averaged over that order's domains", "program": "dft", "known_error": "In our tests of HSE06 on 15 magnetic insulators, beside four in which it gave no value or didn't finish, the electronic permittivity was typically 6% from the measured one, and no crystal's mean error was much over 10%, except in two compounds of Eu, whose values were 20 and 51% too high."}, "notes": ["The indices and the reflectance, at normal incidence, hold well below the gap and above the vibrations, and the polarisability is by Clausius and Mossotti's relation. A single permittivity is a mean over directions, and the single index and the reflectance follow from the mean electronic permittivity. The principal indices are listed lowest first, and the birefringence is their spread.", "Tensors have x along a and y in the plane of a and b, and a Born tensor is that of the atom at its site's listed position, with a row for each direction of the field. An element's sites are numbered in the structure's order.", "The structure's stability wasn't tested in HSE06.", "The values leave out spin–orbit coupling.", "The remaining notes are on the crystal's structure and ground state.", "In our tests on oxides, the gap in r²SCAN with a U missed measured ones by 0.5 eV on average, and was about as often too wide as too narrow.", "With spin–orbit coupling a gap in r²SCAN+U is usually too narrow, so it needn't be nearer the real one than the gap without.", "r²SCAN+U can choose the wrong magnetic order, or give one to a crystal that really has none."], "caution": "The crystal's structure or ground state is in some doubt; see the notes after the results.", "structure": {"cell": {"a": 16.95, "b": 11.656, "c": 5.283, "beta": 107.41}, "sites": [["Bi", "4e", 0, 0.1537, 0.25], ["Bi", "8f", 0.1515, 0.3873, 0.4071], ["Fe", "4e", 0, 0.6198, 0.25], ["Mo", "8f", 0.1684, 0.1275, 0.924], ["O", "8f", 0.0497, 0.2953, 0.5277], ["O", "8f", 0.0876, 0.4583, 0.0056], ["O", "8f", 0.092, 0.0464, 0.6963], ["O", "8f", 0.1153, 0.2089, 0.1178], ["O", "8f", 0.2171, 0.2123, 0.74], ["O", "8f", 0.2464, 0.0415, 0.1423]], "relaxed_in": "r²SCAN+U (U = 2.5 eV on Fe and 2.7 eV on Mo)", "starting_structure": "a calculated one from the Materials Project"}, "values": {"electronic_permittivity": 5.1, "refractive_index": 2.26, "principal_refractive_indices": [2.198, 2.283, 2.295], "birefringence": 0.097, "reflectance_below_the_gap": 0.149, "electronic_polarisability_Å3_per_formula_unit": 34.3, "electronic_permittivity_tensor": [[5.21, 0, 0], [0, 4.83, 0], [0, 0, 5.27]], "born_charges_e": [{"site": "Bi1", "mean": 5.1, "tensor": [[5.58, 0, 0.19], [0, 4.88, 0], [0.05, 0, 4.83]]}, {"site": "Bi2", "mean": 4.98, "tensor": [[4.78, 0.17, -0.34], [0.08, 5.18, -0.46], [0.14, 0.16, 4.98]]}, {"site": "Fe", "mean": 3.52, "tensor": [[3.74, 0, 0.05], [0, 2.66, 0], [-0.21, 0, 4.17]]}, {"site": "Mo", "mean": 5.43, "tensor": [[5.71, -0.36, 0.06], [-0.37, 5.06, -0.01], [-0.22, -0.14, 5.51]]}, {"site": "O1", "mean": -2.62, "tensor": [[-2.88, -0.38, 0.64], [-0.33, -2.63, -0.74], [0.66, -1.04, -2.35]]}, {"site": "O2", "mean": -2.63, "tensor": [[-1.97, -0.77, -0.55], [-0.76, -2.51, 0.25], [-0.59, 0.46, -3.39]]}, {"site": "O3", "mean": -2.15, "tensor": [[-1.77, -0.77, -1.16], [-0.62, -2.1, -0.58], [-1.19, -0.77, -2.58]]}, {"site": "O4", "mean": -2.75, "tensor": [[-3.75, 0.89, 1.73], [1.02, -2.34, -1.18], [1.55, -1.04, -2.15]]}, {"site": "O5", "mean": -2.1, "tensor": [[-2.38, -0.84, 0.87], [-0.68, -2.13, 0.82], [0.98, 1.03, -1.8]]}, {"site": "O6", "mean": -2.46, "tensor": [[-2.39, 1.31, -1.37], [1.21, -2.29, 0.93], [-1.25, 0.88, -2.7]]}]}, "ground_state": {"method": "r²SCAN+U", "program": "dft", "energy_above_hull_meV_per_atom": 0, "magnetic_order": "antiferromagnetic"}, "notes_on_the_results": {"notes": ["The remaining notes are on the crystal's structure and ground state.", "The ground state's band edges weren't searched for again with spin–orbit coupling, so its gap with that may be too wide."]}, "run_times": {"this_property": ["HSE06 single point (72 atoms, 8 k-points, spin-polarised): 3.6 min on 16 vCPUs (AMD EPYC).", "HSE06 DFPT permittivity and Born charges with their ground state (72 atoms, 8 k-points, spin-polarised): 13 h on 32 vCPUs (Intel Xeon).", "Together these used 413 vCPU-hours."]}}